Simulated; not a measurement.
{"formula": "Sr2ZrO4", "space_group": "Pbam", "property": "Seebeck coefficient against doping and temperature", "of": {"carriers": "electrons"}, "method": {"name": "Boltzmann equation at a constant relaxation time, on r²SCAN's bands with spin–orbit coupling", "program": "The DFT code and BoltzTraP2 26.3.1", "known_error": "In our only tests with gaps over 1 eV in r²SCAN, on three oxides and TiCoSb, whose gaps reach 2.2 eV, it fell short of all 14 measured coefficients, typically by a third. Our checks add no k-points between the lines that a note describes, so a value can occasionally be off by several times what they show, above all where many bands cross near an edge, as in a supercell."}, "notes": ["Each mass is that of one parabolic band with as many electrons and the same conductivity or Seebeck coefficient.", "The values without an axis are for grains of all orientations side by side.", "While one sign of carrier conducts, the coefficient depends on how the relaxation time changes with energy, and not on its length. The second set of values has scattering in proportion to the density of states, which in doped crystals missed measurements by more, nearly always falling short, and sometimes had the wrong sign.", "The highest power factor is sought among the dopings of 10¹⁷ to 10²¹ per cm³ that give the coefficient the carriers' own sign, and leave the Fermi level within 0.5 eV of the gap.", "Doping only moves the Fermi level in the static crystal's bands, which is crude at 10²¹ per cm³. Phonon drag and polarons are left out, and whether the crystal can be so doped or so heated isn't calculated.", "The remaining notes are on the crystal's structure and ground state.", "The gap in r²SCAN is typically 20 to 30% too narrow, by our tests."], "caution": "The crystal's structure or ground state is in some doubt; see the notes after the results.", "structure": {"cell": {"a": 6.052, "b": 10.252, "c": 3.381}, "sites": [["Sr", "4g", 0.0669, 0.3204, 0], ["Zr", "2b", 0, 0, 0.5], ["O", "4g", 0.2146, 0.0458, 0], ["O", "4h", 0.1322, 0.8139, 0.5]], "relaxed_in": "r²SCAN", "starting_structure": "a calculated one from the Open Quantum Materials Database"}, "values": {"net_doping_per_cm3": [1e+18, 1e+19, 1e+20, 1e+21], "seebeck_coefficient_microvolt_per_K": {"300 K": [-468, -273, -107, -33], "600 K": [-563, -366, -182, -63], "900 K": [-622, -425, -235, -90]}, "seebeck_coefficient_with_scattering_by_density_of_states_microvolt_per_K": {"300 K": [-418, -226, -70, 0], "600 K": [-506, -309, -127, -14], "900 K": [-557, -360, -170, -30]}, "seebeck_coefficient_by_axis_microvolt_per_K": {"a": {"300 K": [-468, -274, -108, -35], "600 K": [-564, -367, -183, -64], "900 K": [-624, -426, -236, -88]}, "b": {"300 K": [-462, -268, -100, null], "600 K": [-548, -351, -164, null], "900 K": [-595, -397, -204, null]}, "c": {"300 K": [-470, -275, -110, -37], "600 K": [-567, -370, -187, -70], "900 K": [-630, -432, -243, -99]}}, "conductivity_over_relaxation_time_1e18_per_ohm_m_s": {"300 K": [0.036, 0.36, 3.4, 25], "600 K": [0.033, 0.33, 3.2, 24], "900 K": [0.03, 0.3, 2.9, 23]}, "conductivity_over_relaxation_time_by_axis_1e18_per_ohm_m_s": {"a": {"300 K": [0.03, 0.3, 2.8, 22], "600 K": [0.028, 0.28, 2.7, 21], "900 K": [0.026, 0.26, 2.5, 20]}, "b": {"300 K": [0.021, 0.21, 1.9, null], "600 K": [0.018, 0.18, 1.7, null], "900 K": [0.015, 0.15, 1.4, null]}, "c": {"300 K": [0.056, 0.56, 5.4, 45], "600 K": [0.053, 0.53, 5.2, 44], "900 K": [0.05, 0.5, 4.9, 42]}}, "fermi_level_above_the_conduction_band_bottom_eV": {"300 K": [-0.07, -0.01, 0.08, 0.35], "600 K": [-0.21, -0.09, 0.06, 0.34], "900 K": [-0.37, -0.19, 0.01, 0.32]}, "conductivity_mass_in_electron_masses": {"300 K": [0.79, 0.79, 0.83, 1.1], "600 K": [0.85, 0.85, 0.89, 1.2], "900 K": [0.93, 0.93, 0.96, 1.2]}, "seebeck_mass_in_electron_masses": {"300 K": [0.82, 0.82, 0.84, 1.1], "600 K": [0.86, 0.86, 0.88, 1.1], "900 K": [0.91, 0.91, 0.93, 1.1]}, "highest_power_factor_over_relaxation_time_1e10_W_per_m_K2_s": {"300 K": 4.0, "600 K": 11, "900 K": 20}, "doping_at_that_power_factor_per_cm3": {"300 K": 7e+19, "600 K": 2e+20, "900 K": 4e+20}, "seebeck_coefficient_at_that_power_factor_microvolt_per_K": {"300 K": -130, "600 K": -126, "900 K": -134}, "gap_of_these_bands_eV": 4.07}, "ground_state": {"method": "r²SCAN", "program": "dft", "energy_above_hull_meV_per_atom": 30, "magnetic_order": "none"}, "notes_on_the_results": {"notes": ["The bands have a gap of 4.07 eV, against a gap of 4.07 eV without spin–orbit coupling.", "Within 0.3 eV of their bottom, the conduction bands have minima at Γ (one valley).", "The sums count the calculated bands' states within 1.2 eV of the band edges, with BoltzTraP2's limit on the Fermi function's argument (fd._FD_XMAX) set to 60. For the second set, our script finds the mean squared velocity at each energy in bins of 0.005 meV, on up to eight randomly shifted k-meshes.", "BoltzTraP2 interpolated the bands from 329 k-points that symmetry leaves distinct, and misses further points near the edges by about 1 meV. The crystal's lattice planes lie up to 10.3 Å apart, so each k-point near a band edge was put on a line of 12 across the zone, at right angles to those planes. As a check, the sums were repeated with lines of half as many, and with a Fourier series that is smoother from one line to the next, each time with other random shifts. That changes the given tables of Seebeck coefficients and conductivities by 5% or less, with a coefficient's size taken as at least 86 μV/K and at most 500. Any that it changes by over 5%, or doesn't give, is null, as is an axis's coefficient wherever its conductivity is. So is any mass or power factor that rests on one, or itself changes by over 10%, or whose best doping isn't settled.", "The remaining notes are on the crystal's structure and ground state.", "Another structure of this formula, one built by analogy in space group P4_2/ncm, lies 15 meV per atom below the crystal."]}, "run_times": {"this_property": ["r²SCAN+SOC single point with band energies, 3 runs (14 atoms, 48 k-points): from 16 s (bands at 42 k-points) to 24 s (bands at 83 k-points) on 16 vCPUs (AMD EPYC), summing to 56 s.", "r²SCAN+SOC single point with band energies (14 atoms, 48 k-points, bands at 208 k-points): 50 s on 16 vCPUs (Intel Xeon).", "BoltzTraP2, band interpolation and Boltzmann transport, 3 runs (14 atoms, 16 bands): from 22 s to 25 s (both of those: 329 irreducible k-points) on 4 vCPUs (AMD EPYC), summing to 70 s.", "BoltzTraP2, band interpolation and search for valleys (14 atoms, 16 bands, 127 irreducible k-points): 3 s on 4 vCPUs (Intel Xeon).", "Together these used 33 vCPU-minutes."]}}